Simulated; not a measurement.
{"fragment": "AlH(CH3)2", "formula": "AlC2H7", "covered_by": "(MeCp)*, 5 in the cell, or 2.5 a nm²", "abbreviations": {"MeCp": "methylcyclopentadienyl, C6H7"}, "face": "Al₃Sc(111)", "about": "Part of a network of reactions for the thermal atomic layer deposition of Al3Sc on itself. The slab was cut from the crystal at rev-vdW-DF2's lattice (a = 4.094 Å), and is 7.3 Å thick, with its lowest 50% of atoms held and Al and Sc outermost. In rev-vdW-DF2 it had the lowest surface energy of 9 endings of 5 low-index faces that aren't polar, each in its smallest cell, at chemical potentials midway between those of the film's equilibria with its two neighbouring solids. In rev-vdW-DF2's tests of this slab with Cl, CO and an adatom, a finer k-mesh than the energies' moved an energy of adsorption by up to 0.03 eV (2.3%), a wider cell (where the site was the same) by 0.04 eV (2.8%), and more held layers by 0.11 eV (7.6%), where the percentages are of those energies' mean size.", "method": "Plane-wave PAW DFT in our DFT code. rev-vdW-DF2 made the structures and vibrations, from starts that learned potentials proposed, and r²SCAN+rVV10, optB88-vdW and RPBE are single points on those structures. optB88-vdW is close kin to rev-vdW-DF2, so their agreement shows little. RPBE has no dispersion, so it binds large fragments too weakly, to the slab and to each other. A star marks what is adsorbed. Energies are electronic, with no zero-point energy unless they say so. PET-MAD ran with D3 dispersion. The slab is Al84Sc28, with its lowest 56 atoms held, in a cell of 2.03 nm² by 27.5 Å, with a dipole correction. Its k-mesh is 2×2 shifted for structures and 2×2 shifted for energies, which are extrapolated from a Gaussian smearing of 0.2 eV. Each energy had a search for lower electronic states. rev-vdW-DF2's also tested for a magnet, and the other methods have spin only where it found one. In a bond or a structure the slab's atoms are marked (s) and the layer's (l), and z is from the slab's highest atom under the layer alone. Atoms count as bonded within 1.22 times the sum of their covalent radii plus 0.1 Å, and hollows of different stacking aren't told apart. Wavenumbers are with the slab held still, so by the reduced mass the stretch of a bond to one of its atoms is too low, by up to about half where that atom is much the lighter. The layer is held still too, so the stretch of a heavy atom's bond to one of its light atoms can be several times too low. The layer's copies are spectators, and whatever the equation names is added to them. Every structure has that same count, which stay whole on the slab but are arranged anew, and its energy is taken against the layer alone, as its own search arranged it, which needn't be the lowest way. What is added can squeeze the spectators into the rest of a small cell, which can cost more than on a wide face at this coverage. Only a metal atom that is added, bare or in a complex, may bond to spectators, and not if one of its ligands is their like. Any other bond to one counts as another species, and so as another step. Whether such a layer would form, or last at a process's temperature, isn't tested here.", "the_layer_alone_in_rev-vdW-DF2": {"copies_by_their_bonds": {"C to 1 Sc (×5)": 5}, "it_rebuilds_the_face": "It moves atoms of the slab by up to about 1.3 Å."}, "known_errors": ["Against 9 binding energies of H, O and small molecules on Ru, Rh and Ir, derived from measurements, the mean absolute error was 0.33 eV (29% of the mean size) in rev-vdW-DF2, 0.49 (43%) in r²SCAN+rVV10, 0.33 (29%) in optB88-vdW and 0.29 (25%) in RPBE. In rev-vdW-DF2, all of them were too strong. RPBE's error is mostly that of NH₃ and two alkanes, which it binds too weakly or not at all. In rev-vdW-DF2, 7 differences between them of over 0.2 eV (0.61 on average) were 25% off, and 100% had the right sign. So rev-vdW-DF2 missed our pass mark (0.2 eV and 25%, with differences under 50% off and 85% right in sign). Trends between faces are barely tested. No measured case had a halogen, a precursor or a large ligand, or was on Mo or a compound.", "In all 26 whole reactions that were checked against tabulated enthalpies (of metal halides, carbonyls and RuO₄), all four methods put the way from the gaseous precursor to the film too far uphill, by a mean 1.6 to 1.9 eV a molecule (47% to 57% of the mean size). Their spread doesn't show this error, and how it's shared among the steps is unknown.", "That check is of clean faces. Among spectators only two values were checked, water's binding among O on Ru and CO's barrier to burning among O on Rh (with 0.44 of a layer, against the measured 0.5), and the mean absolute error was 0.18 eV (20% of the mean size) in rev-vdW-DF2, 0.33 (37%) in r²SCAN+rVV10, 0.18 (21%) in optB88-vdW and 0.27 (30%) in RPBE. These are too few for a pass.", "A lower arrangement may exist. A fragment that is no step's reactant has seldom had such a start.", "Of 161 random states and tops on covered faces, a search twice as long from another seed found one lower by over 0.1 eV for 29 (18%), by 1.12 eV at most, and only a higher one for 25. It found one for 1 of the 2 that had none.", "In 14 random cases with no spin in the narrower cells, VASP's r²SCAN+rVV10 gave the saddles' heights over their two ends within 0.008 eV of this program's on average (1.0% of their mean size), and 0.04 eV at worst."], "search": "The learned potential PET-MAD relaxed 112 starts, and then 96 changes to the lowest. The starts brought the free molecule down onto the layer or into a hole in it, or took its poses from the clean face, so a lower form may lie behind a barrier. Another learned potential relaxed the lowest again. DFT relaxed 5 of the proposed structures.", "reaction": "AlH(CH3)2(g) → AlH(CH3)2*", "its_energy_eV": {"covered": {"rev-vdW-DF2": -1.23, "r²SCAN+rVV10": -1.37, "optB88-vdW": -1.27, "RPBE": 0.05, "range": "1.42 eV, 145% of their mean size (0.14 eV without RPBE)", "signs": "differ, but only by RPBE's"}, "clean": {"rev-vdW-DF2": -1.62, "r²SCAN+rVV10": -1.81, "optB88-vdW": -1.59, "RPBE": -0.89}}, "rise_from_the_clean_face_eV": {"rev-vdW-DF2": 0.4, "r²SCAN+rVV10": 0.43, "optB88-vdW": 0.33, "RPBE": 0.94, "range": "0.61 eV, 116% of their mean size (0.10 eV without RPBE)", "signs": "agree"}, "entrance": "PET-MAD pressed the molecule through the layer onto the slab and lifted it off in several ways, and DFT relaxed only the highest point of the lowest one or two, with the height of its centre held and springs that keep its bonds from stretching far, which can raise it. A point whose layer then moved by over 0.8 Å is passed over, so the easiest way in may be lower. It lay 5.2 Å from the slab, and at -0.20 eV against the free molecule in rev-vdW-DF2. So no clear barrier over the gas was seen, but the potential may hide one further in. The layer moved by up to 0.5 Å in that relaxation, so a point further in may lie higher.", "in_rev-vdW-DF2": {"bonded": "Al to 1 Al and 1 Sc; H to 1 Sc", "bonded_on_the_clean_face": "Al to 2 Al and 1 Sc; C to 1 Sc; H to 1 Al and 1 Sc", "bonds_to_the_slab_Å": {"Al1–Sc(s)": [2.96], "Al1–Al(s)": [3.0], "H10–Sc(s)": [2.0]}, "own_bonds_Å": {"Al1–C2": 2.01, "Al1–C6": 1.99, "Al1–H10": 1.69}, "bader_charge_e": -0.35, "bader_charges_e": {"Al1": 1.92, "C2": -0.69, "C6": -0.69}, "work_function_eV": {"the_layer_alone": 3.78, "with_it": 3.88}, "wavenumbers_cm-1": "56 106 115 129 134 167 199 211 241 493 537 552 600 631 641 703 1055 1164 1171 1392 1396 1404 1417 1506 2899 2907 2967 2975 2984 3041", "to_the_nearest_spectators_Å": ["H7–H(l) 2.16", "Al1–H(l) 3.03", "Al1–H(l) 3.05"], "structure_Å": "Al1 0.00 0.00 1.33; C2 0.48 -1.78 2.13; H3 -0.43 -2.31 2.46; H4 1.06 -1.57 3.05; H5 1.07 -2.50 1.53; C6 -0.81 1.02 2.85; H7 -1.55 1.80 2.65; H8 -1.25 0.31 3.57; H9 0.04 1.51 3.36; H10 1.27 0.90 0.68; Sc(s) 0.97 0.95 -1.29; Al(s) -1.71 0.05 -1.13; H(l) -1.21 3.33 1.16; H(l) -2.97 0.25 1.83; H(l) 2.86 -0.97 1.77"}, "notes": ["Some of the clean face's values are from a cell of another width."], "doubts": ["Some of these results are doubtful; see the notes after them."], "notes_on_the_results": {"doubts": ["AlH(CH3)2*, with the layer, moves an atom of the slab by about 1.38 Å, so it doesn't simply lie on the face as that was cut.", "In rev-vdW-DF2 1 of 6 starts of AlH(CH3)2* on the clean face didn't stay as they were. The lowest of those became Al(CH3)2* + H*, 0.02 eV below the given state, which may be short-lived."]}, "run_times": ["a search for a fragment's layers with the learned potential PET-MAD (229 atoms): 9,139 s on 16 vCPUs (AMD EPYC).", "anneals by molecular dynamics, and relaxations with a learned potential, and not DFT (177 atoms): 82 s on one shared H100.", "relaxations with a learned potential, and not DFT, 2 runs (177 to 187 atoms): 2 s each on one shared H100.", "rev-vdW-DF2 relaxation of a slab in our DFT code, 10 runs (177 to 187 atoms): 404 to 1,654 s each on 16 vCPUs (AMD EPYC, Intel Xeon).", "rev-vdW-DF2 single point on a slab in our DFT code, with a search for lower electronic states, 7 runs (177 to 187 atoms): 67 to 231 s each on 16 vCPUs (AMD EPYC, Intel Xeon).", "a search for a fragment's poses with the learned potential PET-MAD (122 atoms): 1,360 s on 16 vCPUs (AMD EPYC).", "a search for a fragment's poses among spectators with the learned potential PET-MAD (187 atoms): 6,641 s on 16 vCPUs (Intel Xeon).", "r²SCAN+rVV10 single point on a slab in our DFT code, with a search for lower electronic states, 4 runs (177 to 187 atoms): 135 to 192 s each on 16 vCPUs (AMD EPYC).", "optB88-vdW single point on a slab in our DFT code, with a search for lower electronic states, 4 runs (177 to 187 atoms): 61 to 251 s each on 16 vCPUs (AMD EPYC, Intel Xeon).", "RPBE single point on a slab in our DFT code, with a search for lower electronic states, 4 runs (177 to 187 atoms): 62 to 126 s each on 16 vCPUs (AMD EPYC, Intel Xeon).", "rev-vdW-DF2 force constants of an adsorbate by finite differences in our DFT code, 2 runs (187 atoms): 924 to 3,403 s each on 16 vCPUs (AMD EPYC, Intel Xeon).", "rev-vdW-DF2 relaxation with a molecule's height held in our DFT code, with the learned potential PET-MAD choosing the steps, 2 runs (187 atoms): 233 to 346 s each on 16 vCPUs (AMD EPYC, Intel Xeon)."]}